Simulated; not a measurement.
{"formula": "C11H17NO9Zn", "space_group": "P1", "property": "point defect", "of": {"defect": "H vacancy", "site": ["H", "1a", 0.677, 0.1173, 0.0681]}, "method": {"name": "r²SCAN+rVV10 supercell at one k-point, searched from several starting structures in PBEsol, corrected for its size, and set against HSE06's band edges", "program": "VASP 6.6.1, with our DFT code for the band edges and the permittivity, and pydefect 0.10.1 for the correction"}, "notes": ["The remaining notes are on the crystal's structure and ground state.", "The gap in r²SCAN+rVV10 is typically 20 to 30% too narrow, by our tests."], "caution": "Some of these results are doubtful; see the notes after them.", "structure": {"cell": {"a": 8.612, "b": 9, "c": 9.802, "alpha": 85.94, "beta": 80.64, "gamma": 72.07}, "sites": [["N", "1a", -0.0016, 0.002, 0.0016], ["N", "1a", 0.1811, 0.2469, 0.1106], ["H", "1a", 0.0361, 0.5464, 0.0538], ["H", "1a", 0.0532, 0.9018, 0.2537], ["H", "1a", 0.1297, 0.4006, 0.2709], ["H", "1a", 0.1525, 0.2405, 0.0143], ["H", "1a", 0.1885, 0.6261, 0.7703], ["H", "1a", 0.1673, 0.9136, 0.7009], ["H", "1a", 0.2254, 0.1403, 0.5948], ["H", "1a", 0.2111, 0.734, 0.4205], ["H", "1a", 0.2577, 0.2456, 0.4698], ["H", "1a", 0.3059, 0.5334, 0.6407], ["H", "1a", 0.308, 0.896, 0.5748], ["H", "1a", 0.3489, 0.5982, 0.9262], ["H", "1a", 0.3625, 0.1748, 0.8725], ["H", "1a", 0.5003, 0.6843, 0.4993], ["H", "1a", 0.5005, 0.4248, 0.0998], ["H", "1a", 0.5065, 0.8536, 0.208], ["H", "1a", 0.5187, 0.0638, 0.3258], ["H", "1a", 0.5614, 0.9944, 0.7094], ["H", "1a", 0.5614, 0.3481, 0.592], ["H", "1a", 0.5986, 0.7677, 0.5735], ["H", "1a", 0.603, 0.9204, 0.4124], ["H", "1a", 0.6407, 0.2532, 0.9273], ["H", "1a", 0.677, 0.1173, 0.0681], ["H", "1a", 0.7212, 0.2547, 0.6576], ["H", "1a", 0.7109, 0.6713, 0.0398], ["H", "1a", 0.7542, 0.2782, 0.0559], ["H", "1a", 0.8614, 0.019, 0.8428], ["H", "1a", 0.8672, 0.8997, 0.5626], ["H", "1a", 0.8784, 0.58, 0.1993], ["H", "1a", 0.883, 0.4523, 0.0668], ["H", "1a", 0.9195, 0.6233, 0.5392], ["H", "1a", 0.951, 0.4618, 0.4672], ["H", "1a", 1.0084, 0.9818, 0.5355], ["H", "1a", 0.9876, 0.046, 0.0971], ["Zn", "1a", 0.064, 0.4217, 0.6876], ["Zn", "1a", 0.73, 0.1603, 0.424], ["C", "1a", 0.0632, 0.357, 0.2052], ["C", "1a", 0.1012, 0.8607, 0.9677], ["C", "1a", 0.1532, 0.8002, 0.2163], ["C", "1a", 0.1918, 0.7634, 0.076], ["C", "1a", 0.2425, 0.7047, 0.3123], ["C", "1a", 0.3066, 0.137, 0.1564], ["C", "1a", 0.3183, 0.6277, 0.0345], ["C", "1a", 0.3687, 0.5692, 0.2705], ["C", "1a", 0.4041, 0.531, 0.131], ["C", "1a", 0.4204, 0.026, 0.0526], ["C", "1a", 0.4347, 0.0636, 0.9112], ["C", "1a", 0.4666, 0.4626, 0.3717], ["C", "1a", 0.5202, 0.8838, 0.0988], ["C", "1a", 0.5484, 0.9612, 0.8179], ["C", "1a", 0.6339, 0.7819, 0.0053], ["C", "1a", 0.6501, 0.8201, 0.8644], ["C", "1a", 0.7292, 0.193, 0.9958], ["C", "1a", 0.7779, 0.7133, 0.7639], ["C", "1a", 0.8883, 0.0968, 0.9101], ["C", "1a", 0.9465, 0.2819, 0.2974], ["C", "1a", 0.9574, 0.2122, 0.8184], ["C", "1a", 0.9583, 0.4926, 0.1263], ["O", "1a", 0.0729, 0.2554, 0.8511], ["O", "1a", 0.1198, 0.8101, 0.8483], ["O", "1a", 0.1943, 0.9589, 0.6092], ["O", "1a", 0.2325, 0.5239, 0.7262], ["O", "1a", 0.2461, 0.2414, 0.57], ["O", "1a", 0.3278, 0.1296, 0.28], ["O", "1a", 0.4553, 0.5111, 0.493], ["O", "1a", 0.5112, 0.787, 0.5157], ["O", "1a", 0.5562, 0.3309, 0.3292], ["O", "1a", 0.6244, 0.0105, 0.3603], ["O", "1a", 0.6281, 0.2427, 0.6169], ["O", "1a", 0.7814, 0.7559, 0.6363], ["O", "1a", 0.8732, 0.5906, 0.8078], ["O", "1a", 0.8748, 0.3427, 0.411], ["O", "1a", 0.8907, 0.2707, 0.7143], ["O", "1a", 0.9077, 0.9768, 0.5041], ["O", "1a", 0.9146, 0.1665, 0.2549], ["O", "1a", 1.0076, 0.5273, 0.506]], "relaxed_in": "r²SCAN+rVV10", "starting_structure": "a measured one from the Crystallography Open Database"}, "values": {"stable_charges": null, "transition_levels": null, "formation_energy_with_fermi_level_at_valence_band_top_eV": null, "formation_energy_with_fermi_level_in_mid_gap_eV": null}, "ground_state": {"method": "r²SCAN+rVV10", "program": "our DFT code", "energy_above_hull_meV_per_atom": 110, "magnetic_order": "none"}, "notes_on_the_results": {"notes": ["Charges from +3 to −1 were calculated, in a supercell of 78 atoms whose images lie 8.6 Å apart. There, at one mean-value k-point, away from Γ, VASP relaxed ten defect structures with PBEsol, and then, with r²SCAN+rVV10, the best at each charge that the defect held. A relaxation stops, often at its first step in the second functional, once it is predicted to gain under 4 meV more in the first or 8 meV in the second, and that gain is counted. One that runs out of steps may have up to 50 meV left. The size correction (after Kumagai and Oba) uses a static permittivity of 3.5 to 4.5 by axis. Of three sites it is on the one that is lowest at a charge of +1, by 2.61 and 3.08 eV in PBEsol. Its other charges were started only there, and on another site its levels may differ. Of the 34 sites that H has, only three were calculated.", "The band edges are HSE06's, by our DFT code, 4.4 eV apart. Aligned by the mean electrostatic potential, HSE06's valence-band top lies 0.59 eV below r²SCAN+rVV10's, and its conduction-band bottom 0.39 eV above r²SCAN+rVV10's, whose gap is 3.40 eV with the supercell's settings. Unless it is said below, a deep level stays put while those edges move, so its depth changes by that edge's shift.", "The defect's levels aren't settled, since at a charge of +3 the whole cell rearranged.", "The study goes on without counting those runs of the defect, so none of the numbers below is settled. That leaves no calculated state at a charge of +3, though one there may be stable. It may lie far lower, so any formation energy below may be far too high, and any charge beyond those that were calculated is a guess. As the Fermi level rises through the gap, the defect's charge goes from +1 to 0. (+1/0) lies 1.54 eV above the valence-band top and 2.84 eV below the conduction-band bottom: its electron traps itself on a single C (one with 1 C, 1 H and 1 N neighbours). That comes from the closed shell's own orbital, counted from the band edge, which avoids the self-interaction that spreads such a carrier. This level moves with that edge, so HSE06's shift is no part of its depth. In our tests an electron that spreads this far over its neighbours came out up to 1 eV deeper than in HSE06, where that charge often wasn't stable.", "At a charge of +1, its nearest C (at first 1.09 Å away) moves about 0.6 Å outwards, and two C have formed a bond of 1.57 Å. At a charge of 0 the defect has the trapped electron. 40% of its orbital is on one C, with 11% on another C, 11% on one O and 8% on one N nearby. The first C's bond to H, of 1.09 Å, hardly changes, its bond to N, of 1.30 Å, lengthens by 0.05 Å, and its bond to C, of 1.45 Å, lengthens by 0.03 Å.", "Formation energy, not settled: 0.88 eV with the Fermi level in mid-gap (−0.66 eV at the valence-band top and 0.88 eV at the conduction-band bottom), with a chemical potential, counted from the element at 0 K, of −0.38 eV for H, in equilibrium with elemental C, solid H₂O from the Materials Project, solid ZnO from the Materials Project, solid (NH₄)₂CO₃·H₂O from OQMD and solid Zn₇(CO₃)₂(OH)₁₀ from the Materials Project. By these energies the crystal can't form from H₂, N₂ and O₂ at 1000 K and 1 bar (−0.71 eV for H, −1.03 eV for N and −1.10 eV for O), so, of the growths that its competing phases allow, the one that needs the least of those gases is taken, whether or not it is the best. Under the conditions that favour it least, it costs 0.05 eV more. Where the energy is below zero, the defect would form until it had moved the Fermi level. These energies put the crystal 110 meV per atom above its competing phases of other formulas, so it is taken as level with them, which narrows the chemical potentials' range or fixes them.", "At a charge of 0 the defect can capture a hole from the valence-band top, which frees 1.54 eV. Its luminescence isn't settled, since its levels aren't, so these numbers are only for information. The atoms then move, by 1.8 amu^½ Å in mass-weighted distance, and give 0.68 eV to phonons, so the emission peaks at 0.86 eV. Of that relaxation, 0.34 eV is the correction for the cell's size, mostly for the ions' polarisation beyond it. The motion and its forces are only those within the cell. By the forces that set off that motion, the phonons' mean energy is 150 meV, and so the Huang–Rhys factor is 4.5. That makes the band 0.75 eV wide at half its height in the cold, and 0.76 eV at 300 K. The two states' parabolas cross 0.27 eV up, which is the classical barrier to capture without light. Any error in HSE06's gap passes into these energies.", "At a charge of +3 at least one starting structure didn't settle, or rearranged the whole cell, and is left out.", "These further numbers aren't settled. A state at a charge of +3 isn't counted, since the whole cell rearranged. If it is counted, then by r²SCAN+rVV10's own states, at +3, +1, 0 and −1, without the trapped one, (+3/+1) lies 0.43 eV above the valence-band top."], "on_the_method": {"known_error": "This sort of defect wasn't checked systematically, but donors' levels deeper than 0.1 eV were 0.4 eV from measured ones on average, and anion vacancies' 0.6 eV; formation energies were 0.5 eV off for Schottky and Frenkel pairs, nearly all in halides, and a like calculation of neutral oxygen vacancies was 0.8 eV off."}}, "run_times": {"this_property": ["Our DFT code, r²SCAN single point, 2 runs (78 atoms): 19 s (18 k-points) and 51 s (64 k-points) on 16 vCPUs (AMD EPYC).", "Our DFT code, r²SCAN single point with band energies, 4 runs (78 atoms): from 34 s (36 k-points, bands at 4 k-points) to 66 s (18 k-points, bands at 68 k-points) on 16 vCPUs (AMD EPYC), summing to 3.3 min.", "Our DFT code, HSE06 single point (78 atoms, 8 k-points): 4.8 min on 32 vCPUs (AMD EPYC).", "Our DFT code, r²SCAN DFPT Γ-point phonons, permittivity and Born charges with their ground state (78 atoms, 18 k-points, further k-points of its own for the field's response): 12 min on 16 vCPUs (AMD EPYC).", "pydefect, finite-size charge corrections, 20 runs: 2 to 5 s each on 4 vCPUs, summing to 58 s.", "Its runs, timed or not, include those on the perfect crystal, and any on an element, but not those behind its hull of competing phases."]}}